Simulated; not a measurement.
{"formula": "Eu3Al2As4", "space_group": "C2/c", "property": "Mössbauer parameters", "of": {"nucleus": "151Eu"}, "method": {"name": "r²SCAN+rVV10", "program": "dft", "known_error": "In our tests its isomer shifts missed 26 measured ones by 1.3 mm/s on average, of a range of 14."}, "notes": ["The parameters are for atoms at rest. Velocities are for the γ ray of 21.54 keV. The coupling is eQVzz, for the ground level's tabulated quadrupole moment Q of +903 mb (Stone, IAEA, INDC(NDS)-0833, 2021). A site's number counts its element's sites in the structure's order.", "The isomer shift is against EuF₃, from the density at the nucleus by a straight line that is fitted to the measured shifts of 26 sites. It spreads the shifts of Eu(II) about half as widely again as they are measured. For Eu(III) it has held only in oxides and a fluoride. Beside Cl and Br, r²SCAN left that ion partly divalent, and its shift 4 mm/s too low. We haven't compared this nucleus's calculated couplings with measured ones.", "Spin–orbit coupling is left out, which can move the gradients at and beside Eu. In our tests it moved some heavy elements' by next to nothing, and Bi's in Bi₂Se₃ by over half.", "The gradients are those of the magnetic state, whose order, uneven filling of the orbitals or slight distortion can give a site a gradient or an asymmetry that the structure's symmetry forbids.", "In a metal, Eu that is really trivalent or of intermediate valence can come out too nearly divalent, with a shift that is several mm/s too low.", "The remaining notes are on the crystal's structure and ground state.", "r²SCAN can make the volume of a compound of divalent Eu 5% too small."], "caution": "The crystal's structure or ground state is in some doubt; see the notes after the results.", "structure": {"cell": {"a": 13.251, "b": 10.296, "c": 6.667, "beta": 90.59}, "sites": [["Eu", "4e", 0, 0.0983, 0.25], ["Eu", "8f", 0.1204, 0.3722, 0.9689], ["Al", "8f", 0.2049, 0.1243, 0.5849], ["As", "8f", 0.1131, 0.3267, 0.4749], ["As", "8f", 0.1569, 0.0857, 0.9339]], "relaxed_in": "r²SCAN+rVV10", "starting_structure": "a calculated one from the Materials Project"}, "values": {"sites": {"Eu1": {"isomer_shift_mm_per_s": -9.5, "quadrupole_coupling_mm_per_s": -5.67, "Vzz_1e21_V_per_m2": -4.51, "asymmetry": 0.79, "Vzz_axis": "at 30° to its shortest bond (to As)"}, "Eu2": {"isomer_shift_mm_per_s": -11.1, "quadrupole_coupling_mm_per_s": 9.71, "Vzz_1e21_V_per_m2": 7.72, "asymmetry": 0.3, "Vzz_axis": "at 86° to its shortest bond (to As)"}}, "mean_isomer_shift_mm_per_s": -10.6}, "ground_state": {"method": "r²SCAN+rVV10", "program": "dft", "energy_above_hull_meV_per_atom": 0, "magnetic_order": "ferromagnetic"}, "notes_on_the_results": {"notes": ["No hyperfine field is given, since in our tests at Eu and Gd its contact part was 3 to 8 times the whole measured field.", "The remaining notes are on the crystal's structure and ground state.", "r²SCAN puts europium's filled 4f states too high, which often closes a gap, and then makes its magnetic order unreliable. In that functional the crystal's electrons nearly fill whole bands, so the real one may well be a semiconductor.", "r²SCAN+rVV10 can choose the wrong magnetic order in a metal."]}, "run_times": {"this_property": ["r²SCAN+rVV10 single point with electric field gradients, 2 runs (18 atoms, spin-polarised): 2.1 min (192 k-points) and 3.5 min (448 k-points) on 16 vCPUs (AMD EPYC)."]}}